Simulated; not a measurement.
{"formula": "CuGa2AsSe2", "space_group": "I-4m2", "property": "point defect", "of": {"defect": "C on As's site"}, "method": {"name": "r²SCAN supercell at one k-point, searched from several starting structures in PBEsol, corrected for its size, and set against HSE06's band edges", "program": "VASP 6.6.1, with our DFT code for the band edges and the permittivity, and pydefect 0.10.1 for the correction", "known_error": "Twenty-four acceptors' levels were 0.26 eV from measured ones on average, and mostly too deep; formation energies were 0.5 eV off for Schottky and Frenkel pairs, nearly all in halides, and a like calculation of neutral oxygen vacancies was 0.8 eV off."}, "notes": ["Only the nearest neighbours are listed, so longer bonds may be left out.", "The remaining notes are on the crystal's structure and ground state.", "r²SCAN puts Cu's and Ag's filled d levels too high, so such a compound's gap is typically 0.6 to 1.1 eV too narrow, and can close."], "caution": "Some of these results are doubtful; see the notes after them.", "values": {"host_band_gap_eV": 0.89, "stable_charges": [0, -1], "transition_levels": [{"charges": "0/-1", "above_valence_band_eV": 0.05, "below_conduction_band_eV": 0.83, "kind": "shallow acceptor"}], "formation_energy_with_fermi_level_at_valence_band_top_eV": {"0": 2.07, "-1": 2.12}, "formation_energy_with_fermi_level_in_mid_gap_eV": 1.68, "growth_for_these_energies": {"favours_the_defect": "most", "chemical_potentials_from_elements_at_0_K_eV": {"C": 0.0, "As": -0.43}, "in_equilibrium_with": ["the phases into which the crystal would decompose, in its place", "elemental C", "elemental Cu", "solid GaSe from the Materials Project"]}}, "structure": {"cell": {"a": 3.963, "c": 16.921}, "sites": [["Cu", "2a", 0, 0, 0], ["Ga", "4e", 0, 0, 0.3337], ["As", "2c", 0, 0.5, 0.25], ["Se", "4f", 0, 0.5, 0.5803]], "relaxed_in": "r²SCAN", "starting_structure": "a calculated one, made by putting other elements into a structure from the Materials Project or the Crystallography Open Database and relaxing it with the learned potential PET-OMat"}, "ground_state": {"method": "r²SCAN", "program": "our DFT code", "energy_above_hull_meV_per_atom": 12, "magnetic_order": "none"}, "notes_on_the_results": {"notes": ["Charges from +1 to −1 were calculated, in a supercell of 54 atoms whose images lie 11.9 Å apart. There, at one mean-value k-point, away from Γ, VASP relaxed six defect structures with PBEsol, and then, with r²SCAN, the best at each charge that the defect held. A relaxation stops, often at its first step in the second functional, once it is predicted to gain under 4 meV more in the first or 8 meV in the second, and that gain is counted. One that runs out of steps may have up to 50 meV left. The size correction (after Kumagai and Oba) uses a static permittivity of 11.2 to 12.2 by axis, from our DFT code's perturbation theory with r²SCAN. That functional gives this crystal a direct gap of only 0.19 eV, so the permittivity is a rough one, from a coarse k-mesh that avoids the points of high symmetry.", "Aligned by the mean electrostatic potential, HSE06's valence-band top lies 0.51 eV below r²SCAN's, and its conduction-band bottom 0.19 eV above r²SCAN's, whose gap is 0.19 eV with the supercell's settings. Unless it is said below, a deep level stays put while those edges move, so its depth changes by that edge's shift.", "The level (0/−1) is shallow: no deeper state of its hole was found by a search that began in PBEsol, and a hydrogen-like model with a calculated band mass of 0.53 free-electron masses binds it by roughly 0.051 eV.", "At a charge of −1, it has 4 Ga at 2.05 Å, where As had 4 Ga at 2.44 Å.", "These energies put the crystal 12 meV per atom above its competing phases of other formulas, which is within the functional's error, so it is taken as level with them, which narrows the chemical potentials' range or fixes them."]}, "run_times": {"this_property": ["Our DFT code, r²SCAN single point (6 atoms, 64 k-points): 6 s on 4 vCPUs (AMD EPYC).", "Our DFT code, HSE06 single point with band energies, 2 runs (6 atoms, 147 k-points): 45 s (bands at 1 k-point) and 72 s (bands at 3 k-points) on 16 vCPUs (AMD EPYC).", "Our DFT code, HSE06 single point (6 atoms, 147 k-points): 40 s on 16 vCPUs (AMD EPYC).", "Our DFT code, r²SCAN single point with band energies (6 atoms, 144 k-points, bands at 4 k-points): 8 s on 4 vCPUs (AMD EPYC).", "Our DFT code, r²SCAN DFPT permittivity and Born charges with their ground state (6 atoms, 64 k-points): 4.4 min on 4 vCPUs (AMD EPYC).", "Our DFT code, r²SCAN DFPT Γ-point phonons with their ground state (6 atoms, 64 k-points): 14 min on 4 vCPUs (AMD EPYC).", "pydefect, finite-size charge corrections, 5 runs: 2 s each on 4 vCPUs, summing to 10 s.", "Its runs, timed or not, include those on the perfect crystal, and any on an element, but not those behind its hull of competing phases."]}}